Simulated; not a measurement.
{"formula": "Na2BeCl4", "space_group": "Pnma", "property": "electric field gradients and quadrupole couplings", "method": {"name": "r²SCAN", "program": "dft", "known_error": "In our tests on 74 crystals, 83 quadrupole couplings of various elements lay typically 10% from the measured ones, and within 25% four times in five, though small ones can be far off."}, "notes": ["The gradients are for atoms at rest. Vzz is the tensor's principal value of largest size. A coupling is the size of eQVzz/h, for the isotope's tabulated quadrupole moment Q (Stone, IAEA, INDC(NDS)-0833, 2021). A site's number counts its element's sites in the structure's order.", "The remaining notes are on the crystal's structure and ground state.", "The gap of a halide in r²SCAN is typically 25 to 35% too narrow, by our tests."], "structure": {"cell": {"a": 13.324, "b": 8.038, "c": 6.088}, "sites": [["Na", "4a", 0, 0, 0], ["Na", "4c", 0.2274, 0.25, 0.4817], ["Be", "4c", 0.4074, 0.25, 0.9037], ["Cl", "4c", 0.0511, 0.25, 0.7181], ["Cl", "4c", 0.4078, 0.25, 0.2351], ["Cl", "8d", 0.164, 0.5462, 0.2771]], "relaxed_in": "r²SCAN", "starting_structure": "a calculated one from the Materials Project"}, "values": {"sites": {"Na1": {"Vzz_1e21_V_per_m2": -0.57, "asymmetry": 0.3, "isotope": "23Na", "quadrupole_coupling_size_MHz": 1.42, "highest_NQR_line_MHz": 0.722}, "Na2": {"Vzz_1e21_V_per_m2": 0.33, "asymmetry": 0.04, "isotope": "23Na", "quadrupole_coupling_size_MHz": 0.83, "highest_NQR_line_MHz": 0.415}, "Be": {"Vzz_1e21_V_per_m2": -0.051, "asymmetry": 0.64, "isotope": "9Be", "quadrupole_coupling_size_MHz": 0.066, "highest_NQR_line_MHz": 0.035}, "Cl1": {"Vzz_1e21_V_per_m2": 8.24, "asymmetry": 0.22, "Vzz_axis": "towards a neighbouring Be", "isotope": "35Cl", "quadrupole_coupling_size_MHz": 16.3, "highest_NQR_line_MHz": 8.2}, "Cl2": {"Vzz_1e21_V_per_m2": 9.13, "asymmetry": 0.12, "Vzz_axis": "along c (towards a neighbouring Be)", "isotope": "35Cl", "quadrupole_coupling_size_MHz": 18.0, "highest_NQR_line_MHz": 9.04}, "Cl3": {"Vzz_1e21_V_per_m2": 8.46, "asymmetry": 0.07, "Vzz_axis": "towards a neighbouring Be", "isotope": "35Cl", "quadrupole_coupling_size_MHz": 16.7, "highest_NQR_line_MHz": 8.36}}}, "ground_state": {"method": "r²SCAN", "program": "dft", "energy_above_hull_meV_per_atom": 0, "magnetic_order": "none"}, "notes_on_the_results": {"notes": ["By Löwdin's projections, Cl1's p orbital along the axis of Vzz holds 1.73 electrons, and the two across it 1.91 each on average; Cl2's p orbital along the axis of Vzz holds 1.72 electrons, and the two across it 1.91 each on average; Cl3's p orbital along the axis of Vzz holds 1.73 electrons, and the two across it 1.91 each on average. These counts move charge from anions to cations, so they compare only between sites with like neighbours, and to about 0.03 electron. In our tests an imbalance of under 0.2 electron followed the gradient poorly."]}, "run_times": {"this_property": ["r²SCAN single point with electric field gradients (28 atoms, 72 k-points): 11 s on 16 vCPUs (Intel Xeon).", "r²SCAN single point (28 atoms, 72 k-points): 27 s on 16 vCPUs (Intel Xeon).", "Together these used 10 vCPU-minutes."]}}